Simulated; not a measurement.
{"property": "core-level binding energies and their shifts (XPS)", "surface": "Ir(111), with a quarter layer of O in fcc hollows (2×2)", "species": "HfI4 (hafnium tetraiodide), adsorbed whole. Its Hf is bonded to 2 Ir and 1 O of the surface; 2 of its I are each bonded to 2 Ir of the surface; 1 of its I is bonded to 3 Ir of the surface. Within the slab 3 Ir–O bonds opened and 1 Ir–O bond formed.", "structure_from": "r²SCAN+rVV10 in our DFT code relaxed it, after a search with a learned potential. It's the lowest structure found in which the adsorbate stays whole, but the search also met a lower product of a reaction. In that functional it lies at -4.48 eV from the clean slab and the free adsorbate.", "series": ["Core levels after adsorption of compounds of Hf on Ir(111), with a quarter layer of O in fcc hollows (2×2), changing the ligands", "Core levels after adsorption of HfI4 on metals with adsorbed O, changing the metal, with its usual cover of O"], "slab": "The slab was cut from the bulk crystal, with 4 atomic layers. The lowest 2 are held at the bulk's places. Here its cell has 64 Ir, 4 O, Hf and 4 I in all, on 1.02 nm², which makes 0.98 of the added species per nm².", "definition": "A binding energy is the energy that takes one electron out of that atom's core shell, with the other electrons relaxed and the nuclei held, as in the main line of an X-ray photoelectron spectrum (XPS). It counts from the Fermi level. For a shift from a gas, the clean face's work function is added. A shift is this line less the other, so that a positive one is a higher binding energy. Its initial-state part is the change in the depth of the shell's Kohn–Sham level without a hole, and its final-state part is the rest, which is negative where the hole is better screened. Satellites, multiplets and vibrations are left out.", "method": "Plane-wave PAW DFT in VASP 6.6.1, in r²SCAN, RPBE and PBEsol, all on that one structure, with a cutoff of 450 eV, real-space projectors, Gaussian smearing of 0.15 eV, a shifted 3×3 mesh, and the Coulomb kernel cut off across the vacuum. The PAW files are Ir, O, Hf_sv_GW and I. Each energy is the difference of two self-consistent total energies, with and without the hole (ΔSCF). The hole is spherical and has no spin, and the rest of the core is frozen. The runs have no spin. The electron goes to the Fermi level. Our own classical correction, for a charge and its mirror image with the calculated dipole, takes out the repulsion of the hole's periodic images. Charges are Bader's, from critic2, and count the hole's own. They're only a rough guide to a shift, since a hole makes its atom's basin swell, and the border between two atoms of one element moves easily. So a species' gain of Bader electrons overstates what the hole draws from the slab, most of all where its atom is bonded to the surface. A bond here is a distance within about 0.4 Å of the sum of two covalent radii.", "scale": "The calculation gives only differences, so each functional is made to match one measured line of each element, which no shift depends on: Hf 4f7/2 at 14.2 eV from the Fermi level in hafnium (as given by the X-Ray Data Booklet); I 3d5/2 at 627.56 eV in HI gas (as given by Beach, 1985); Ir 4f7/2 at 60.8 eV from the Fermi level in iridium (as given by the X-Ray Data Booklet); O 1s at 539.9 eV in H2O gas (as given by Ozaki et al., 2016).", "known_errors": "Our lab check was on faces of metals, clean and with atoms or small molecules. r²SCAN missed 19 measured shifts of the substrate's own top atoms by 0.07 eV on average, or 20% of their mean size (RPBE by 0.06 eV and PBEsol by 0.06 eV), and by 0.1 at most, and had the right sign in 15 of the 15 of 0.2 eV or more. It missed 34 binding energies by 0.20 eV on average, or 0.05% (RPBE by 0.26 eV and PBEsol by 0.27 eV), and by 0.7 at most. In a change of those from one species or surface to another it missed by 0.29 eV, or 23% of the changes' mean size. That met our own marks. It had no case like this one, with such a species on this sort of substrate, so these values' errors may be larger. A transition metal's own line in a compound is less sure: r²SCAN missed 6 measured shifts of Ti, Cr, Fe and Co between gases by 0.45 eV on average, or 18% (HSE06 by 0.30 eV). The scale of Hf is set in a metallic crystal, and carries over to other materials less well. On such scales r²SCAN's binding energies of gases were off from measurements by -0.1 to +0.1 eV for Sn, -1.2 to -0.3 eV for Ti, -1.1 to -0.3 eV for Cr, +0.3 to +0.4 eV for Fe and +0.2 to +0.9 eV for Co (at most 0.3%), and no other element was tested. A distance between such a line and another element's has that error too, and shifts between like compounds should be surer. On the molecules by which we chose the PAW files, r²SCAN's shifts differed on average from those of all-electron PySCF, whose whole core relaxes, by 0.04 eV for Hf (2%; 3 molecules; 0.25 eV in the final-state part alone), 0.05 eV for I (1%; 3 molecules; 0.32 eV in the final-state part alone) and 0.03 eV for O (2%; 8 molecules; 0.05 eV in the final-state part alone). No all-electron calculation has tested the frozen core of Ir. In tests on Al, Cu or Ru, a line moved by 0.02 eV on average and 0.07 at most with the holes twice as far apart, at the same coverage (6 holes, in PBEsol); by 0.01 eV on average and 0.02 at most with a finer k-mesh (6 holes, in PBEsol); by 0.04 eV on average and 0.14 at most with a cutoff of 600 eV and exact projectors (6 holes, in r²SCAN). At the top of a tall species the holes' distance moved one by 0.11 eV. No thicker slab of a metal was tested. No shift of a surface species from a free molecule was checked against measurements, and such a one also has the error of the face's vacuum level. The lines are for this coverage, and include the field of the species in the other cells. In three PBEsol tests outside metals, a quarter of the coverage moved a line by 0.14 to 0.37 eV, or 14 to 27% of the species' change to the vacuum level. A line also depends on its structure: bonds 0.02 Å shorter moved one molecule's Hf 4f by 0.22 eV.", "doubts_on_the_structure": ["It counts as whole, but has 1 Hf–I bond stretched by over 18%, and so has gone part of the way to a reaction."], "not_calculated": "The lines of 1 further sort of atom in or beside the species.", "substrate": {"about": "Its own lines are of a hole in a supercell of 64 atoms of the bulk crystal, at the slab's calculated lattice. The scales' crystals have lattices of their own, so even a pure metal's line can differ a little from the one that sets its scale.", "binding_energy_eV": {"Ir 4f7/2": {"r²SCAN": 60.81, "RPBE": 60.81, "PBEsol": 60.81}}, "clean_face's_work_function_eV": {"r²SCAN": 5.71, "RPBE": 5.47, "PBEsol": 5.73}, "work_function_with_the_species_in_r²SCAN_eV": 5.48}, "lines": [{"line": "Hf 4f7/2", "atom": "Hf1", "which_is": "Hf in HfI4, bonded to 4 I, and to O and 2 Ir of the surface", "atoms_like_it_with_itself": 1, "bond_lengths_ang": {"I": [2.77, 2.97, 3.02, 3.28], "surface O": [1.86], "surface Ir": [2.72, 2.97]}, "height_over_the_clean_face's_outermost_heavy_atom_ang": 1.2, "binding_energy_eV": {"r²SCAN": 15.12, "RPBE": 14.99, "PBEsol": 14.93}, "shifts": [{"from": "free HfI4's Hf bonded to 4 I", "eV": {"r²SCAN": -2.46, "RPBE": -2.46, "PBEsol": -2.29}, "initial-state_part_in_r²SCAN_eV": -0.54, "final-state_part_in_r²SCAN_eV": -1.92}], "in_r²SCAN": {"bader_charge_without_and_with_the_hole_e": [2.05, 1.83], "species'_gain_of_bader_electrons_with_the_hole": 1.06, "correction_for_the_hole's_images_already_included_eV": 0.0}}, {"line": "I 3d5/2", "atom": "I2", "which_is": "I in HfI4, bonded to Hf, and to 2 Ir of the surface", "atoms_like_it_with_itself": 2, "bond_lengths_ang": {"Hf": [2.97], "surface Ir": [2.8, 2.83]}, "height_over_the_clean_face's_outermost_heavy_atom_ang": 1.4, "binding_energy_eV": {"r²SCAN": 619.39, "RPBE": 619.5, "PBEsol": 619.51}, "shifts": [{"from": "free HfI4's I bonded to Hf", "eV": {"r²SCAN": -1.2, "RPBE": -1.26, "PBEsol": -1.07}, "initial-state_part_in_r²SCAN_eV": 1.59, "final-state_part_in_r²SCAN_eV": -2.79}], "in_r²SCAN": {"bader_charge_without_and_with_the_hole_e": [-0.12, 0.11], "species'_gain_of_bader_electrons_with_the_hole": 0.83, "range_of_the_like_atoms'_initial-state_shifts_from_this_one_eV": [0.0, 0.05], "correction_for_the_hole's_images_already_included_eV": 0.0}}, {"line": "I 3d5/2", "atom": "I3", "which_is": "I in HfI4, bonded to Hf, and to 3 Ir of the surface", "atoms_like_it_with_itself": 1, "bond_lengths_ang": {"Hf": [3.02], "surface Ir": [2.73, 2.87, 3.17]}, "height_over_the_clean_face's_outermost_heavy_atom_ang": 1.2, "binding_energy_eV": {"r²SCAN": 619.68, "RPBE": 619.76, "PBEsol": 619.77}, "shifts": [{"from": "free HfI4's I bonded to Hf", "eV": {"r²SCAN": -0.91, "RPBE": -1.0, "PBEsol": -0.82}, "initial-state_part_in_r²SCAN_eV": 1.8, "final-state_part_in_r²SCAN_eV": -2.71}], "in_r²SCAN": {"bader_charge_without_and_with_the_hole_e": [-0.14, 0.1], "species'_gain_of_bader_electrons_with_the_hole": 0.83, "correction_for_the_hole's_images_already_included_eV": 0.0}}, {"line": "I 3d5/2", "atom": "I4", "which_is": "I in HfI4, bonded to Hf", "atoms_like_it_with_itself": 1, "bond_lengths_ang": {"Hf": [2.77]}, "height_over_the_clean_face's_outermost_heavy_atom_ang": 3.9, "binding_energy_eV": {"r²SCAN": 618.65, "RPBE": 618.81, "PBEsol": 618.79}, "shifts": [{"from": "free HfI4's I bonded to Hf", "eV": {"r²SCAN": -1.94, "RPBE": -1.94, "PBEsol": -1.79}, "initial-state_part_in_r²SCAN_eV": -0.24, "final-state_part_in_r²SCAN_eV": -1.7}], "in_r²SCAN": {"bader_charge_without_and_with_the_hole_e": [-0.56, 0.03], "species'_gain_of_bader_electrons_with_the_hole": 0.81, "correction_for_the_hole's_images_already_included_eV": -0.15}}, {"line": "Ir 4f7/2", "atom": "Ir5", "which_is": "surface Ir bonded to 9 Ir, and to I and Hf of the species", "atoms_like_it_with_itself": 1, "bond_lengths_ang": {"Ir": "2.68 to 2.75", "species I": [2.73], "species Hf": [2.97]}, "height_over_the_clean_face's_outermost_heavy_atom_ang": -1.2, "binding_energy_eV": {"r²SCAN": 60.51, "RPBE": 60.51, "PBEsol": 60.52}, "shifts": [{"from": "the substrate's own line", "eV": {"r²SCAN": -0.3, "RPBE": -0.29, "PBEsol": -0.29}, "initial-state_part_in_r²SCAN_eV": -0.34, "final-state_part_in_r²SCAN_eV": 0.04}], "in_r²SCAN": {"bader_charge_without_and_with_the_hole_e": [-0.17, -0.3], "correction_for_the_hole's_images_already_included_eV": 0.0}}, {"line": "O 1s", "atom": "O6", "which_is": "surface O bonded to Ir, and to Hf of the species", "atoms_like_it_with_itself": 1, "bond_lengths_ang": {"Ir": [2.04], "species Hf": [1.86]}, "height_over_the_clean_face's_outermost_heavy_atom_ang": 0.8, "binding_energy_eV": {"r²SCAN": 529.14, "RPBE": 529.24, "PBEsol": 529.44}, "in_r²SCAN": {"bader_charge_without_and_with_the_hole_e": [-0.97, -0.66], "correction_for_the_hole's_images_already_included_eV": 0.0}}, {"line": "Ir 4f7/2", "atom": "Ir7", "which_is": "surface Ir bonded to O and 9 Ir, and to I of the species", "atoms_like_it_with_itself": 3, "bond_lengths_ang": {"O": [2.06], "Ir": "2.63 to 2.82", "species I": [2.83]}, "height_over_the_clean_face's_outermost_heavy_atom_ang": -1.1, "binding_energy_eV": {"r²SCAN": 60.68, "RPBE": 60.69, "PBEsol": 60.7}, "shifts": [{"from": "the substrate's own line", "eV": {"r²SCAN": -0.13, "RPBE": -0.12, "PBEsol": -0.11}, "initial-state_part_in_r²SCAN_eV": -0.13, "final-state_part_in_r²SCAN_eV": 0.0}], "in_r²SCAN": {"bader_charge_without_and_with_the_hole_e": [0.21, 0.04], "range_of_the_like_atoms'_initial-state_shifts_from_this_one_eV": [-0.03, 0.05], "correction_for_the_hole's_images_already_included_eV": 0.0}}, {"line": "Ir 4f7/2", "atom": "Ir8", "which_is": "surface Ir bonded to 9 Ir, and to I of the species", "atoms_like_it_with_itself": 3, "bond_lengths_ang": {"Ir": "2.67 to 2.77", "species I": [2.72]}, "height_over_the_clean_face's_outermost_heavy_atom_ang": -1.2, "binding_energy_eV": {"r²SCAN": 60.36, "RPBE": 60.37, "PBEsol": 60.38}, "shifts": [{"from": "the substrate's own line", "eV": {"r²SCAN": -0.45, "RPBE": -0.44, "PBEsol": -0.43}, "initial-state_part_in_r²SCAN_eV": -0.49, "final-state_part_in_r²SCAN_eV": 0.04}], "in_r²SCAN": {"bader_charge_without_and_with_the_hole_e": [-0.05, -0.2], "range_of_the_like_atoms'_initial-state_shifts_from_this_one_eV": [-0.07, 0.22], "correction_for_the_hole's_images_already_included_eV": 0.0}}], "agreement_of_the_functionals": {"shifts_whose_sign_they_agree_on": 7, "shifts_whose_sign_they_disagree_on": 0, "their_mean_span": "0.10 eV, or 10% of the shifts' mean size"}, "clean_face's_top_atoms'_binding_energies_in_r²SCAN_eV": ["O bonded to 3 Ir, 0.0 Å deep: 530.22", "Ir bonded to O and 9 Ir, 1.2 Å deep: 60.71", "Ir bonded to 9 Ir, 1.3 Å deep: 60.08", "Ir bonded to 12 Ir, 3.4 Å deep: 60.88"], "structure": {"about": "In Å, with z along the outward normal. The atoms with lines are numbered, and the rest of the species and the slab's nearest atoms follow.", "cell_ang": [[10.844, 0.0, 0.0], [-5.422, 9.391, 0.0], [0.0, 0.0, 22.0]], "atoms": ["Hf1 0.00 0.00 0.00", "I2 -1.00 -2.80 0.18", "I3 0.03 3.02 0.05", "I4 -0.15 0.08 2.77", "Ir5 0.36 1.77 -2.36", "O6 1.75 -0.53 -0.33", "Ir7 0.33 -2.93 -2.32", "Ir8 -3.70 -0.58 -2.40", "I -3.22 0.63 -0.02", "Ir 1.73 -0.57 -2.37", "O 1.81 -3.75 -1.15", "Ir -2.30 -2.90 -2.29", "Ir -3.70 -2.16 -4.56", "Ir 1.77 4.05 -2.40", "Ir -2.39 1.76 -2.42", "Ir -1.01 -0.59 -2.46", "Ir -1.01 4.09 -2.40", "Ir -2.36 0.19 -4.62", "Ir 3.06 1.80 -2.41", "Ir -5.06 0.18 -4.62", "Ir 0.36 0.20 -4.57", "Ir -0.99 -5.29 -2.44", "Ir -1.02 2.53 -4.58", "Ir 1.72 2.54 -4.60", "Ir -5.16 -2.88 -2.36", "Ir -6.42 -0.64 -2.38", "Ir -1.00 -2.18 -4.60", "Ir 1.70 -2.16 -4.57", "Ir -5.09 1.81 -2.41", "Ir 1.70 -5.34 -2.38", "Ir 0.36 -4.50 -4.62", "Ir 3.15 -2.91 -2.37", "O -6.45 0.95 -1.12"]}, "run_times": ["the ground state of a slab in VASP, in PBEsol and then RPBE and then r²SCAN (73 atoms): 4,953 s on 16 vCPUs (AMD EPYC).", "a core hole of a slab in VASP, in PBEsol and then RPBE and then r²SCAN, 8 runs (73 atoms): 2,578 to 3,560 s each on 16 vCPUs (AMD EPYC, Intel Xeon)."]}